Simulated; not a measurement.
{"formula": "Sr2CaSe3", "space_group": "P-3m1", "property": "Seebeck coefficient against doping and temperature", "of": {"carriers": "electrons"}, "method": {"name": "Boltzmann equation at a constant relaxation time, on r²SCAN's bands with spin–orbit coupling and without rVV10", "program": "The DFT code and BoltzTraP2 26.3.1", "known_error": "In our only tests with gaps over 1 eV in r²SCAN, on three oxides and TiCoSb, whose gaps reach 2.2 eV, it fell short of all 14 measured coefficients, typically by a third. Our checks add no k-points between the lines that a note describes, so a value can occasionally be off by several times what they show, above all where many bands cross near an edge, as in a supercell."}, "notes": ["Each mass is that of one parabolic band with as many electrons and the same conductivity or Seebeck coefficient.", "The values without an axis are for grains of all orientations side by side.", "While one sign of carrier conducts, the coefficient depends on how the relaxation time changes with energy, and not on its length. The second set of values has scattering in proportion to the density of states, which in doped crystals missed measurements by more, nearly always falling short, and sometimes had the wrong sign.", "The highest power factor is sought among the dopings of 10¹⁷ to 10²¹ per cm³ that give the coefficient the carriers' own sign, and leave the Fermi level within 0.5 eV of the gap.", "Doping only moves the Fermi level in the static crystal's bands, which is crude at 10²¹ per cm³. Phonon drag and polarons are left out, and whether the crystal can be so doped or so heated isn't calculated.", "The remaining notes are on the crystal's structure and ground state.", "The gap in r²SCAN+rVV10 is typically 20 to 30% too narrow, by our tests."], "structure": {"cell": {"a": 4.334, "c": 10.627}, "sites": [["Sr", "2d", "1/3", "2/3", 0.328], ["Ca", "1a", 0, 0, 0], ["Se", "1b", 0, 0, 0.5], ["Se", "2d", "1/3", "2/3", 0.8446]], "relaxed_in": "r²SCAN+rVV10", "starting_structure": "a calculated one from the Open Quantum Materials Database"}, "values": {"net_doping_per_cm3": [1e+18, 1e+19, 1e+20, 1e+21], "seebeck_coefficient_microvolt_per_K": {"300 K": [-492, -296, -122, -30], "600 K": [-582, -385, -196, -60], "900 K": [-636, -438, -245, -87]}, "seebeck_coefficient_with_scattering_by_density_of_states_microvolt_per_K": {"300 K": [-448, -254, -89, -17], "600 K": [-536, -339, -155, -35], "900 K": [-588, -390, -200, -55]}, "seebeck_coefficient_by_axis_microvolt_per_K": {"a": {"300 K": [-492, -296, -122, -30], "600 K": [-582, -385, -196, -60], "900 K": [-636, -438, -245, -88]}, "c": {"300 K": [-492, -297, -122, -30], "600 K": [-582, -385, -196, -60], "900 K": [-635, -437, -244, -86]}}, "conductivity_over_relaxation_time_1e18_per_ohm_m_s": {"300 K": [0.071, 0.71, 7.0, 64], "600 K": [0.069, 0.69, 6.8, 63], "900 K": [0.067, 0.67, 6.7, 62]}, "conductivity_over_relaxation_time_by_axis_1e18_per_ohm_m_s": {"a": {"300 K": [0.071, 0.7, 6.9, 63], "600 K": [0.069, 0.69, 6.8, 63], "900 K": [0.067, 0.67, 6.7, 62]}, "c": {"300 K": [0.071, 0.71, 7.0, 64], "600 K": [0.069, 0.69, 6.8, 63], "900 K": [0.068, 0.67, 6.7, 62]}}, "fermi_level_above_the_conduction_band_bottom_eV": {"300 K": [-0.08, -0.02, 0.07, 0.35], "600 K": [-0.22, -0.1, 0.04, 0.34], "900 K": [-0.38, -0.2, 0.0, 0.33]}, "conductivity_mass_in_electron_masses": {"300 K": [0.4, 0.4, 0.41, 0.44], "600 K": [0.41, 0.41, 0.41, 0.45], "900 K": [0.42, 0.42, 0.42, 0.45]}, "seebeck_mass_in_electron_masses": {"300 K": [0.99, 0.99, 0.99, 1.0], "600 K": [1.0, 1.0, 1.0, 1.0], "900 K": [1.0, 1.0, 1.0, 1.0]}, "highest_power_factor_over_relaxation_time_1e10_W_per_m_K2_s": {"300 K": 10, "600 K": 29, "900 K": 52}, "doping_at_that_power_factor_per_cm3": {"300 K": 9e+19, "600 K": 3e+20, "900 K": 4e+20}, "seebeck_coefficient_at_that_power_factor_microvolt_per_K": {"300 K": -130, "600 K": -131, "900 K": -136}, "gap_of_these_bands_eV": 2.44}, "ground_state": {"method": "r²SCAN+rVV10", "program": "dft", "energy_above_hull_meV_per_atom": 9, "magnetic_order": "none"}, "notes_on_the_results": {"notes": ["The bands have a gap of 2.44 eV, against a gap of 2.57 eV without spin–orbit coupling.", "Within 0.3 eV of their bottom, the conduction bands have minima at M (3 valleys). Valleys with a barrier of under 15 meV between them count as one. Where two bands cross, the interpolation can make the crossing look like a valley.", "The sums count the calculated bands' states within 1.2 eV of the band edges, with BoltzTraP2's limit on the Fermi function's argument (fd._FD_XMAX) set to 60. For the second set, our script finds the mean squared velocity at each energy in bins of 0.005 meV, on up to eight randomly shifted k-meshes.", "BoltzTraP2 interpolated the bands from 490 k-points that symmetry leaves distinct, and misses further points near the edges by about 1 meV. The crystal's lattice planes lie up to 10.6 Å apart, so each k-point near a band edge was put on a line of 12 across the zone, at right angles to those planes. As a check, the sums were repeated with lines of half as many, and with a Fourier series that is smoother from one line to the next, each time with other random shifts. That changes the given tables of Seebeck coefficients and conductivities by 4% or less, with a coefficient's size taken as at least 86 μV/K and at most 500."]}, "run_times": {"this_property": ["r²SCAN single point, 2 runs (6 atoms): 5 s (81 k-points) and 7 s (243 k-points) on 4 vCPUs (AMD EPYC).", "r²SCAN single point with band energies, 2 runs (6 atoms, 81 k-points): 6 s (bands at 11 k-points) and 12 s (bands at 58 k-points) on 4 vCPUs (AMD EPYC).", "r²SCAN+SOC single point with band energies, 3 runs (6 atoms, 81 k-points): from 8 s (bands at 31 k-points) to 18 s (bands at 113 k-points) on 16 vCPUs (AMD EPYC), summing to 42 s.", "r²SCAN+SOC single point with band energies, 2 runs (6 atoms, 81 k-points, bands at 148 k-points): 2.4 to 3.0 min each on 4 vCPUs (Intel Xeon).", "BoltzTraP2, band interpolation and Boltzmann transport, 3 runs (6 atoms, 9 bands): from 13 s (397 irreducible k-points) to 18 s (490 irreducible k-points) on 4 vCPUs, summing to 49 s.", "BoltzTraP2, band interpolation and search for valleys (6 atoms, 9 bands, 200 irreducible k-points): 3 s on 4 vCPUs (AMD EPYC).", "Together these used 38 vCPU-minutes."]}}